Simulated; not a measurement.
{"formula": "Cs2YInI6", "space_group": "Fm-3m", "property": "effective masses", "method": {"name": "r²SCAN+rVV10 without spin–orbit coupling or phonons, as the bare bands' conductivity masses, averaged over each edge's carriers at 300 K", "program": "The DFT code and BoltzTraP2 26.3.1", "known_error": "In our tests against HSE06 with spin–orbit coupling, r²SCAN's mean masses were 8% off for the electrons of 12 semiconductors and 13% off for the holes of nine, which were mostly too light."}, "notes": ["The distance to the next band is the least at one k-point, among the states within 0.1 eV of the edge.", "Spin–orbit coupling on its heavy atoms can change the masses markedly.", "The remaining notes are on the crystal's structure and ground state.", "The gap of a halide in r²SCAN+rVV10 is typically 25 to 35% too narrow, by our tests."], "values": {"electron_mass_mₑ": 0.99, "electron_density_of_states_mass_mₑ": 2.2, "effective_density_of_conduction_states_at_300_K_per_cm3": 8.1e+19, "conduction_bottom_at": "L", "distance_to_the_next_conduction_band_eV": 0.0, "hole_mass_mₑ": 0.53, "hole_density_of_states_mass_mₑ": 1.2, "effective_density_of_valence_states_at_300_K_per_cm3": 3.5e+19, "valence_top_at": "L", "distance_to_the_next_valence_band_eV": 1.27}, "structure": {"cell": {"a": 12.492}, "sites": [["Cs", "8c", 0.25, 0.25, 0.25], ["Y", "4a", 0, 0, 0], ["In", "4b", 0.5, 0.5, 0.5], ["I", "24e", 0.24, 0, 0]], "relaxed_in": "r²SCAN+rVV10", "starting_structure": "a calculated one from the Materials Project"}, "ground_state": {"method": "r²SCAN+rVV10", "program": "dft", "energy_above_hull_meV_per_atom": 54, "magnetic_order": "none"}, "run_times": {"this_property": ["r²SCAN+rVV10 single point with band energies, 2 runs (10 atoms, 3×3×3 k-mesh): 9 s (bands at 10 k-points) and 25 s (bands at 22 k-points) on 4 vCPUs (Intel Xeon).", "r²SCAN+rVV10 single point with band energies, 4 runs (10 atoms, 3×3×3 k-mesh): from 18 s (bands at 73 k-points) to 54 s (bands at 136 k-points) on 16 vCPUs (Intel Xeon), summing to 2.4 min.", "BoltzTraP2, band interpolation and Boltzmann transport (10 atoms, 4 bands, 205 irreducible k-points): 5 s on 4 vCPUs (Intel Xeon).", "Together these used 40 vCPU-minutes."]}}